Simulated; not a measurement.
{"material": "amorphous Si₄₄Al₃₃Ca₂₃ oxynitride with 50% N", "family": "silicate glasses and oxynitrides", "design": {"base": "Si", "second": "Al", "second_percent": 33, "third": "Ca", "third_percent": 23, "fourth": null, "fourth_percent": 0, "nitrogen": 50}, "nominal_atomic_percent": {"Al": 14.45, "Ca": 10.07, "N": 28.11, "O": 28.11, "Si": 19.26}, "method": "The learned potential PET-MAD-S 1.6 cooled 6 melts of about 102 atoms (starting temperature 3500 to 4100 K) at 77 to 90 K/ps, with its pressure corrected to DFT's, to 45% of their starting temperature, and then to 300 K in a few ps. r²SCAN+rVV10 then relaxed each glass's atoms and volume at 0 K. Springs kept the hot anions from pairing. So fast a quench leaves more disorder than a real glass has, and the composition may really crystallise or unmix. VASP then calculated the cells in r²SCAN+rVV10 at one k-point, without spin. A cell counts as relaxed if no force is over 0.15 eV/Å. A learned potential proposes how the ions follow a strain or a field, and directions in which it slides are pinned. That can leave one cell's modulus a fifth too high. The moduli are Voigt's averages, an upper bound. Neighbours are counted within 1.32 times the cation's usual distance to its three nearest anions, and their means are over the cations. The mean bond length averages each kind of bond's median. The formation energy is from the elements' crystals and molecules, whose runs had their own cutoff and k-meshes, with no correction. The electrons' responses are plain r²SCAN's. The spectrum is of independent electrons on a finer mesh, with the empty bands raised by HSE06's shift. Tauc's line is fitted where α is 30,000 to 200,000 per cm, and no gap is given where it ends well below the cells' lowest transitions. The index is at 633 nm, from ε∞ in a finite field, with that spectrum's dispersion.", "check_against_measurements": {"summary": "Against measurements on dense films and bulk glasses of oxides and oxynitrides, this method's mean error, and its root-mean-square error in a change, were: density 1% low and 5% (45 cases); Young's modulus 18% low and 21% (29 cases); index 1% high and 3% (34 cases); dielectric constant κ 3% low and 37% (76 cases); Tauc gap 13% low and 23% (31 cases, and 1 with no value). Over amorphous materials of all sorts, they were 1% high and 2% for 50 bond lengths, and 1% high and 13% for 53 coordination numbers. No formation energy or thermal conductivity was compared.", "properties": {"density": {"bar": "met", "least_change_taken_as_resolved": "12%"}, "Young's modulus": {"bar": "missed, with an error in a change of 21% (23% among films), against a bar of 11% and 64% for predicting no change", "least_change_taken_as_resolved": "26%"}, "refractive index": {"bar": "missed, with an error in a change of 4.1% among films, against a bar of 3.5% and 19% for predicting no change", "least_change_taken_as_resolved": "7%"}, "dielectric constant κ": {"bar": "missed, with an error in a change of 37% (45% among films), against a bar of 15% and 90% for predicting no change", "least_change_taken_as_resolved": "45%"}, "Tauc gap": {"bar": "missed, with an error in a change of 23%, against a bar of 9% and 39% for predicting no change", "least_change_taken_as_resolved": "26%"}, "mean bond length": {"bar": "missed, with an error in a change of 2.7% among films, against a bar of 2% and 22% for predicting no change", "least_change_taken_as_resolved": "4%"}, "mean coordination number": {"bar": "missed, with an error in a change of 13% (15% among films), against a bar of 10% and 69% for predicting no change", "least_change_taken_as_resolved": "17%"}}}, "density_g_per_cm3": {"mean": 2.956, "standard_error": 0.012, "cells": 6}, "youngs_modulus_gpa": {"mean": 146.877, "standard_error": 2.531, "cells": 6}, "refractive_index": {"mean": 1.855, "standard_error": 0.005, "cells": 4}, "static_dielectric_constant": {"mean": 9.338, "standard_error": 0.32, "cells": 4}, "tauc_gap_ev": {"mean": 4.792, "standard_error": 0.062, "cells": 4}, "mean_coordination": {"mean": 4.604, "standard_error": 0.018, "cells": 6}, "mean_bond_length_angstrom": {"mean": 1.99, "standard_error": 0.007, "cells": 6}, "formation_energy_ev_per_atom": {"mean": -2.19, "standard_error": 0.004, "cells": 6}, "reuss_lower_bound_on_youngs_modulus_gpa": 139.917, "neighbours": {"Al": {"N": {"number": 2.341, "median_distance_angstrom": 1.874}, "O": {"number": 1.818, "median_distance_angstrom": 1.793}}, "Ca": {"N": {"number": 2.629, "median_distance_angstrom": 2.57}, "O": {"number": 3.806, "median_distance_angstrom": 2.413}}, "N": {"Al": {"number": 1.198, "median_distance_angstrom": 1.874}, "Ca": {"number": 0.948, "median_distance_angstrom": 2.57}, "Si": {"number": 1.663, "median_distance_angstrom": 1.719}}, "O": {"Al": {"number": 0.93, "median_distance_angstrom": 1.793}, "Ca": {"number": 1.372, "median_distance_angstrom": 2.413}, "Si": {"number": 1.064, "median_distance_angstrom": 1.657}}, "Si": {"N": {"number": 2.424, "median_distance_angstrom": 1.719}, "O": {"number": 1.551, "median_distance_angstrom": 1.657}}}, "spectrum": {"note": "Near and below the gap it includes the defect states that so fast a quench leaves.", "photon_energy_ev": [3.8, 4.3, 4.8, 5.3, 5.8, 6.3, 6.8, 7.3, 7.8], "epsilon_2": [0.004, 0.013, 0.067, 0.173, 0.392, 0.804, 1.347, 1.939, 2.534]}, "notes_on_the_results": {"remarks": ["HSE06's highest filled and lowest empty levels at Γ, which may be a defect's, lie 4.25, 3.66, 4.25, 4.29 eV apart in the cells. It puts the six levels on each side of the gap 0.97 eV further apart, on average, than r²SCAN does.", "Tauc's line is fitted to the cells' mean r²SCAN spectrum of independent electrons, raised by that much, where α is 30,000 to 200,000 cm⁻¹. α first reaches 10,000 cm⁻¹ at 4.95 eV and 100,000 cm⁻¹ at 6.20 eV.", "The cells' own indices are 1.849, 1.848, 1.871, 1.853, and those cells' mean density is 2.962 g/cm³."]}, "run_times": ["melt and quench on the learned potential PET-MAD-S 1.6 (with VASP's single points, to correct its pressure), 6 runs (100 to 103 atoms): 3,929 to 4,127 s each on 4 vCPUs (Intel Xeon).", "r²SCAN+rVV10 relaxation in VASP, 6 runs (100 to 103 atoms): 250 to 612 s each on 16 vCPUs (AMD EPYC, Intel Xeon).", "r²SCAN response to a field in VASP, 4 runs (100 to 103 atoms): 669 to 909 s each on 16 vCPUs (Intel Xeon).", "r²SCAN+rVV10 force constants in VASP, 4 runs (100 to 103 atoms): 383 to 806 s each on 16 vCPUs (AMD EPYC, Intel Xeon).", "r²SCAN+rVV10 elastic constants in VASP, 6 runs (100 to 103 atoms): 659 to 1,356 s each on 16 vCPUs (AMD EPYC, Intel Xeon).", "HSE06 levels in VASP, 4 runs (100 to 103 atoms): 157 to 243 s each on 16 vCPUs (AMD EPYC).", "r²SCAN optical spectrum in VASP, 4 runs (100 to 103 atoms): 389 to 1,076 s each on 16 vCPUs (AMD EPYC, Intel Xeon)."]}